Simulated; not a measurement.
{"formula": "ZnS", "space_group": "P6_3mc", "property": "the elastic constants, and the bulk, shear and Young's moduli", "method": {"name": "small strains, starting from the crystal as relaxed in BEEF-vdW", "program": "VASP 6.6.1", "run_in": "BEEF-vdW", "as_run": ["VASP strained the relaxed crystal, in BEEF-vdW."], "in_general": "The cell is strained slightly along each independent direction, its atoms are relaxed, and the elastic constants are read from the stresses, in the ground state's own method and magnetic order. The moduli are Hill's means for a dense polycrystal at 0 K. They say how a perfect crystal gives at first, and nothing of when it yields or breaks. Our DFT code, VASP or ABINIT gives the forces and stresses, and our own scripts fit the constants to them. Outside our DFT code they also relax the atoms, and they correct VASP's stress for its cutoff."}, "notes": ["VASP strained the relaxed crystal, in BEEF-vdW."], "structure": {"cell": {"a": 3.863, "c": 6.34}, "sites": [["Zn", "2b", "1/3", "2/3", 0], ["S", "2b", "1/3", "2/3", 0.3741]], "relaxed_in": "BEEF-vdW", "starting_structure": "a measured one from the Crystallography Open Database"}, "values": {"bulk_modulus_in_GPa": 66, "shear_modulus_in_GPa": 32, "Young's_modulus_in_GPa": 83}, "notes_on_the_results": {"notes": ["Elastic constants in GPa (atoms relaxed under strains of about 1%, x along a and y in the plane of a and b): C₁₁ = 112, C₁₂ = 48.8, C₁₃ = 35.8, C₃₃ = 132, C₄₄ = 27.2.", "A polycrystal, by Hill's mean: bulk modulus 66.2 GPa, shear modulus 32.2 GPa, Young's modulus 83.1 GPa, Poisson's ratio 0.29."]}, "run_times": {"this_calculation": ["The learned potential PET-OMat, finite-difference Hessian to precondition DFT's relaxation, 4 runs (4 atoms): 9 to 10 s each on 4 vCPUs (AMD EPYC), summing to 39 s.", "VASP, BEEF-vdW relaxation in a fixed cell for the elastic constants, 4 runs (4 atoms, 320 k-points): from 24 s (2 steps) to 77 s (3 steps) on 16 vCPUs (Intel Xeon), summing to 3.2 min.", "Together these used 55 vCPU-minutes."]}}